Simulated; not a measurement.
{"formula": "Na6OsO6(O2)", "space_group": "P-1", "property": "orbital make-up of the electronic states", "method": {"name": "r²SCAN, with Löwdin's projections of the states", "program": "our DFT code", "known_error": "In our tests on 61 crystals, our DFT code and VASP agreed within 0.05 eV on a centre and 1 point on a share nine times in ten, but another choice of orbitals often changes a share by 10 to 60% of itself, and typically moves a centre by 0.1 eV, or by 0.3 for an early metal's d and 0.7 for a metal's p."}, "notes": ["Our DFT code projects the states on free atoms' orbitals, made orthogonal by Löwdin's method, and our own script averages over energy, so counts and shares are approximate.", "A shell's centre is the mean energy of the middle 80% of its filled states, over all its element's atoms, and its marks are the means around their 10% and 90% points. Its count includes its share of the bonds, so a formally empty shell has one too.", "What a shell has below the lowest energy that is counted, as in the 2s bands of N, O and F, is left out, so its count can be short.", "Energies are from the valence-band top, and states are counted down to −12 eV. A shell may have gaps between its marks, so its centre is a mean and needn't be a level. Weight in a distant band can pull a mark far out, and the centre too.", "The shares of the highest filled and the lowest empty state are means over any states that are degenerate with them. Those within 0.3 eV can differ, since a flatter band nearby can outweigh that state.", "The rest of the states lies in shells that aren't named, such as most elements' outer s, or in no orbital, as between the atoms. Most metals' empty p shells aren't projected on, so their neighbours' counts and shares take in part of that weight.", "These states are calculated without spin–orbit coupling, which would split Os 5d."], "caution": "The crystal's structure or ground state is in some doubt; see the notes after the results.", "structure": {"cell": {"a": 5.613, "b": 5.634, "c": 6.155, "alpha": 103.95, "beta": 90.3, "gamma": 101.62}, "sites": [["Na", "2i", 0.1293, 0.3003, 0.5544], ["Na", "2i", 0.2823, 0.5836, 0.1065], ["Na", "2i", 0.4636, 0.8478, 0.7334], ["Os", "1a", 0, 0, 0], ["O", "2i", 0.0671, 0.7017, 0.826], ["O", "2i", 0.1348, 0.9416, 0.2546], ["O", "2i", 0.3039, 0.1714, 0.9452], ["O", "2i", 0.4571, 0.5528, 0.4135]], "relaxed_in": "r²SCAN", "starting_structure": "a calculated one from the Alexandria database"}, "values": {"filled_shells": {"Os 5d": {"electrons_per_atom": 4.7, "centre_eV": -6.71, "lower_mark_eV": -6.9, "upper_mark_eV": -6.2}, "O 2p": {"electrons_per_atom": 4.9, "centre_eV": -3.26, "lower_mark_eV": -6.3, "upper_mark_eV": -0.9}}, "shares_within_0.3_eV_of_the_valence_band_top_percent": {"O 2p": 94, "Os 5d": 3, "the rest": 3}, "shares_within_0.3_eV_of_the_conduction_band_bottom_percent": {"O 2p": 51, "Os 5d": 43, "the rest": 7}, "shares_of_the_highest_filled_state_percent": {"O 2p": 98, "the rest": 2}, "shares_of_the_lowest_empty_state_percent": {"Os 5d": 46, "O 2p": 45, "the rest": 9}}, "ground_state": {"method": "r²SCAN", "program": "our DFT code", "energy_above_hull_meV_per_atom": 12, "magnetic_order": "none"}, "notes_on_the_results": {"notes": ["The remaining notes are on the crystal's structure and ground state.", "The crystal's relaxation began in space group R-3 with 15 atoms in the primitive cell, and didn't keep that symmetry.", "In r²SCAN, a gap as narrow as this crystal's is often half the real one, or less."]}, "run_times": {"this_property": ["Our DFT code, r²SCAN single point with density of states (15 atoms, 180 k-points, 1,100-point k-mesh for the density of states): 3.9 min on 4 vCPUs (Intel Xeon)."]}}